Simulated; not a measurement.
{"formula": "Hf2Rh3In", "space_group": "P-3m1", "property": "Bader charges", "method": {"name": "r²SCAN, with Bader's analysis of the density", "program": "our DFT code", "known_error": "In our tests on over 100 crystals, our DFT code's and VASP's mean charges of an element differed by 0.01 e in the median, and by about 0.3 e at most, in perchlorates, where our DFT code's match a calculation with all the electrons."}, "notes": ["Sites are numbered by element in the order of the structure's list, and are given only where an element's atoms differ by 0.05 e or more.", "A Bader charge is not an oxidation state: in a salt it's usually smaller, and in an alloy it also counts how the atoms share the space.", "Our own script averages the atoms' charges, and gives any maximum of the density on a bond between two like atoms of a non-metal or metalloid to those atoms.", "Electrons between the atoms, as in an electride, count as an atom's unless the density has a maximum there.", "The values leave out spin–orbit coupling."], "structure": {"cell": {"a": 4.571, "c": 11.239}, "sites": [["Hf", "1a", 0, 0, 0], ["Hf", "1b", 0, 0, 0.5], ["Hf", "2d", "1/3", "2/3", 0.175], ["Rh", "2c", 0, 0, 0.242], ["Rh", "2d", "1/3", "2/3", 0.4205], ["Rh", "2d", "1/3", "2/3", 0.9249], ["In", "2d", "1/3", "2/3", 0.6668]], "relaxed_in": "r²SCAN", "starting_structure": "a calculated one from the Alexandria database"}, "values": {"mean_charges_e": {"Hf": 1.72, "Rh": -1.27, "In": 0.38}, "charges_of_unlike_sites_e": {"Rh1": -1.31, "Rh2": -1.12, "Rh3": -1.38}, "mean_basin_volumes_Å3": {"Hf": 12.8, "Rh": 19.9, "In": 16.2}}, "ground_state": {"method": "r²SCAN", "program": "our DFT code", "energy_above_hull_meV_per_atom": 31, "magnetic_order": "none"}, "run_times": {"this_property": ["Our DFT code, r²SCAN single point with Bader charges (12 atoms, 605 k-points): 49 s on 4 vCPUs (Intel Xeon)."]}}